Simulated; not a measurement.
{"formula": "LaZnFeSnO6", "space_group": "Pc", "property": "band gap", "method": {"name": "HSE06, without phonons or spin–orbit coupling, but for the values that name the coupling", "program": "dft", "known_error": "In our tests on 44 magnetic insulators of 3d metals, HSE06 missed the measured gap, mostly an edge of absorption, by 0.7 eV on average, and was usually too wide."}, "notes": ["Whether the gap is direct is judged in the zone of the magnetic cell, which is twice as large as the crystal's primitive cell and folds its bands.", "Excitations within a partly filled d shell can absorb light far below this gap.", "That is with the moments along c, and is only an estimate, since a magnet's band edges may be other states in the two methods.", "The remaining notes are on the crystal's structure and ground state.", "r²SCAN+U can choose the wrong magnetic order, or give one to a crystal that really has none."], "structure": {"cell": {"a": 5.435, "b": 5.812, "c": 9.509, "beta": 124.7}, "sites": [["La", "2a", 0, 0.1948, 0], ["Zn", "2a", 0.4967, 0.1426, 0.4953], ["Fe", "2a", 0.7396, 0.2781, 0.2526], ["Sn", "2a", 0.2272, 0.2753, 0.7436], ["O", "2a", 0.0845, 0.0501, 0.3012], ["O", "2a", 0.3831, 0.4354, 0.2058], ["O", "2a", 0.4734, 0.0683, 0.6909], ["O", "2a", 0.5629, 0.2318, 0.0017], ["O", "2a", 0.8482, 0.2219, 0.4964], ["O", "2a", 0.9741, 0.455, 0.7988]], "relaxed_in": "r²SCAN+U (U = 2.5 eV on Fe)", "starting_structure": "a calculated one from the Alexandria database"}, "values": {"band_gap_eV": 3.93, "gap_type": "indirect, but nearly direct", "least_direct_gap_eV": 3.96, "band_gap_with_spin_orbit_eV": 3.92, "sizes_of_the_largest_moments_within_atomic_spheres_μB": {"Fe": 3.94, "O": 0.14}}, "ground_state": {"method": "r²SCAN+U", "program": "dft", "energy_above_hull_meV_per_atom": 120, "band_gap_eV": 2.89, "band_gap_with_spin_orbit_eV": 2.87, "magnetic_order": "antiferromagnetic"}, "notes_on_the_results": {"notes": ["The gap with spin–orbit coupling is HSE06's, less the 0.01 eV that the coupling takes from the gap in r²SCAN+U on this structure."]}, "run_times": {"this_property": ["HSE06 single point with band energies (40 atoms, 16 k-points, bands at 5 k-points, spin-polarised): 1.9 min on 32 vCPUs (AMD EPYC)."]}}